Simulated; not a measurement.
{"formula": "C5H4CdN2O5", "space_group": "P2_1/c", "property": "Bader charges", "method": {"name": "r²SCAN+rVV10, with Bader's analysis of the density", "program": "our DFT code", "known_error": "In our tests on over 100 crystals, our DFT code's and VASP's mean charges of an element differed by 0.01 e in the median, and by about 0.3 e at most, in perchlorates, where our DFT code's match a calculation with all the electrons."}, "notes": ["Sites are numbered by element in the order of the structure's list, and are given only where an element's atoms differ by 0.05 e or more.", "A Bader charge is not an oxidation state: in a salt it's usually smaller, and in an alloy it also counts how the atoms share the space.", "Our own script averages the atoms' charges, and gives any maximum of the density on a bond between two like atoms of a non-metal or metalloid to those atoms.", "The remaining notes are on the crystal's structure and ground state.", "The gap in r²SCAN+rVV10 is typically 20 to 30% too narrow, by our tests."], "structure": {"cell": {"a": 6.275, "b": 9.92, "c": 10.862, "beta": 109.76}, "sites": [["Cd", "4e", 0.0557, 0.0693, 0.1684], ["C", "4e", 0.0872, 0.2186, 0.8958], ["C", "4e", 0.1874, 0.1544, 0.4618], ["C", "4e", 0.2378, 0.5617, 0.9625], ["C", "4e", 0.3102, 0.1176, 0.5895], ["C", "4e", 0.4264, 0.1887, 0.7141], ["O", "4e", 0.0155, 0.2176, 0.7737], ["O", "4e", 0.0721, 0.1164, 0.9636], ["O", "4e", 0.3187, 0.6271, 0.4331], ["O", "4e", 0.4082, 0.1833, 0.2164], ["O", "4e", 0.458, 0.6166, 0.6931], ["N", "4e", 0.1471, 0.0409, 0.3849], ["N", "4e", 0.3367, 0.5193, 0.0855], ["H", "4e", 0.2368, 0.6655, 0.9322], ["H", "4e", 0.3848, 0.6214, 0.5291], ["H", "4e", 0.4379, 0.6206, 0.3949], ["H", "4e", 0.4269, 0.5804, 0.1635]], "relaxed_in": "r²SCAN+rVV10", "starting_structure": "a measured one from the Crystallography Open Database"}, "values": {"mean_charges_e": {"Cd": 1.42, "C": 1.1, "O": -1.26, "N": -1.33, "H": 0.51}, "charges_of_unlike_sites_e": {"C1": 1.74, "C2": 0.43, "C3": 1.1, "C4": 0.43, "C5": 1.79, "N1": -1.3, "N2": -1.37, "H1": 0.21, "H2": 0.65, "H3": 0.63, "H4": 0.56}, "mean_basin_volumes_Å3": {"Cd": 15.2, "C": 6.7, "O": 15.1, "N": 12.5, "H": 2.4}}, "ground_state": {"method": "r²SCAN+rVV10", "program": "our DFT code", "energy_above_hull_meV_per_atom": 119, "magnetic_order": "none"}, "run_times": {"this_property": ["Our DFT code, r²SCAN+rVV10 single point with Bader charges (68 atoms, 60 k-points): 45 s on 16 vCPUs (AMD EPYC)."]}}